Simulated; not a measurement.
{"material": "amorphous Si₃₅Ge₂₉Se₃₆", "nominal_atomic_percent": {"Ge": 29.0, "Se": 36.0, "Si": 35.0}, "how_its_cells_were_made": "A learned potential (a NEP) cooled 6 melts of about 100 atoms (starting temperature 1200 K) at 0.7 K/ps, under 0.3 GPa, and another, PET-MAD, annealed them. VASP, in r²SCAN+rVV10 without spin, then relaxed each glass's atoms and volume at 0 K. The melts were cooled under a load, which was chosen to bring six trial glasses near their measured densities. So fast a quench leaves more disorder than a real glass has, and the composition may really crystallise or unmix.", "cell": "Number 2 of 6. One cell's values scatter about the glass's.", "atoms_in_the_cell": {"Ge": 29, "Se": 36, "Si": 35}, "structure": {"method": "A learned potential's quench, last relaxed in r²SCAN+rVV10 by our DFT code.", "cubic_cell_side_angstrom": 13.497, "positions_angstrom": {"Ge": [[2.23, 13.2, 11.04], [10.43, 12.26, 1.1], [3.86, 1.67, 3.94], [10.09, 11.19, 3.27], [11.18, 7.22, 12.12], [2.89, 3.68, 2.86], [12.95, 7.44, 1.72], [12.58, 12.18, 8.0], [6.67, 11.04, 1.05], [12.41, 7.24, 8.7], [1.63, 10.85, 11.68], [12.37, 1.99, 2.57], [8.19, 9.6, 12.23], [1.65, 8.53, 6.48], [9.78, 8.54, 10.67], [11.43, 10.51, 13.27], [7.97, 9.79, 2.79], [0.04, 5.27, 0.59], [0.14, 9.32, 10.36], [9.15, 4.79, 10.17], [5.25, 11.25, 12.54], [0.66, 10.25, 8.13], [8.08, 6.2, 0.38], [5.34, 3.17, 10.7], [11.44, 10.4, 10.82], [10.12, 13.08, 4.93], [0.14, 7.04, 11.61], [0.32, 10.77, 0.25], [6.73, 4.94, 9.7]], "Se": [[4.11, 6.95, 1.49], [9.82, 6.81, 8.79], [7.35, 2.47, 5.71], [13.42, 5.41, 9.8], [9.89, 6.7, 3.79], [9.1, 12.1, 8.53], [3.5, 6.27, 11.18], [1.2, 9.08, 1.67], [3.18, 5.29, 4.63], [2.18, 0.04, 4.48], [6.92, 11.09, 10.83], [2.98, 11.0, 8.12], [1.28, 3.34, 6.17], [4.65, 11.76, 2.29], [7.88, 2.87, 12.81], [13.37, 2.15, 9.2], [9.7, 2.58, 9.3], [4.02, 1.4, 0.45], [13.43, 11.18, 4.86], [6.54, 7.7, 12.6], [6.12, 12.73, 5.49], [0.73, 12.95, 1.21], [3.59, 9.61, 12.24], [6.8, 5.51, 3.8], [6.21, 5.25, 7.36], [3.07, 9.47, 4.81], [11.21, 3.44, 5.57], [2.73, 6.88, 7.8], [13.08, 6.58, 5.63], [5.74, 8.55, 9.06], [3.59, 3.02, 9.05], [1.64, 3.42, 12.39], [10.37, 9.52, 6.4], [10.43, 3.54, 2.01], [7.03, 9.37, 5.01], [6.33, 0.28, 8.78]], "Si": [[6.11, 0.92, 10.93], [10.97, 12.53, 9.81], [5.02, 8.29, 5.16], [10.58, 11.74, 6.84], [11.69, 9.86, 4.52], [5.66, 6.85, 10.6], [6.7, 4.67, 1.69], [0.6, 0.44, 7.87], [3.85, 4.25, 12.27], [2.64, 13.17, 8.65], [12.19, 0.38, 0.85], [0.41, 3.87, 2.6], [8.12, 2.83, 1.57], [10.29, 1.03, 10.97], [0.67, 1.59, 11.29], [4.97, 7.21, 7.34], [8.18, 12.9, 0.62], [0.6, 1.19, 5.69], [9.87, 5.31, 12.41], [4.35, 13.47, 12.17], [4.36, 4.66, 1.09], [7.89, 0.47, 4.69], [11.51, 3.95, 13.42], [4.36, 1.15, 8.01], [13.22, 4.36, 4.83], [5.29, 1.38, 5.84], [9.12, 7.84, 1.91], [11.98, 7.64, 3.85], [4.76, 6.55, 3.64], [7.44, 0.77, 2.38], [8.16, 0.65, 12.09], [5.1, 0.47, 2.27], [12.02, 1.76, 12.44], [11.03, 8.37, 0.66], [11.87, 1.34, 4.79]]}}, "density": {"method": "The volume that VASP's r²SCAN+rVV10 gave after the learned potential's quench.", "known_error": "It was about 4% under the measured density in 32 chalcogenide glasses and films.", "g_per_cm3": 4.01}, "thermal_conductivity": {"method": "Calculated by the harmonic theory of Allen and Feldman, in r²SCAN+rVV10 without spin, by our plane-wave PAW DFT code. That relaxed the cell's atoms again at its volume, to 0.003 eV/Å, and found its force constants by perturbation theory, at 300 eV and Γ. They were interpolated to 4×4×4 wavevectors. The long-ranged forces of the Born charges are left out in this cell, where the filled and empty levels at that k-point, which may be a defect's, lie within 0.5 eV, and the levels there are smeared by 0.05 eV. A mode's diffusivity sums its couplings to the others by the heat flux, and we gave that sum's delta function a Gaussian's standard deviation of 0.6 meV, which is four spacings of the lower half of the modes. The modes have Bose–Einstein statistics, and the structure is frozen at every temperature. Anharmonicity, the long free paths of sound waves, any electrons' heat and a film's interfaces are left out.", "known_error": "It usually reads low, and it failed its check on changes. For about 35 chalcogenide glasses and films at room temperature, it gave a median of about 0.75 of the measured value, and 0.6 to 1.15 for eight in ten. Most bulk selenides read about 0.7, as did Ge₂Sb₂Te₅, the best-measured film, while one laboratory's films and two Te-rich glasses mostly read high. It followed the changes among bulk Ge–Ga–Se glasses, but among like tellurides it did worse than assuming none. Other temperatures are unchecked, and many such glasses soften or crystallise below 600 K.", "at_300_k_w_per_m_k": 0.25, "along_x_y_and_z_at_300_k_w_per_m_k": [0.256, 0.25, 0.243], "by_temperature_w_per_m_k": {"100 K": 0.206, "150 K": 0.229, "200 K": 0.24, "250 K": 0.246, "300 K": 0.25, "400 K": 0.254, "500 K": 0.255, "600 K": 0.257}}, "run_times": ["r²SCAN+rVV10 relaxation, perturbation theory and Allen–Feldman sums in our DFT code (100 atoms): 717 s on 16 vCPUs (AMD EPYC)."]}